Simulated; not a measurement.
{"formula": "MgMnF4", "space_group": "P2_1/c", "property": "refractive index and optical absorption", "method": {"name": "r²SCAN+U by independent particles, moved to HSE06's gap, without excitons, local fields, phonons or spin–orbit coupling", "program": "dft", "known_error": "We have no test on magnets, and in our tests on 54 other crystals with direct gaps over 1.2 eV, it missed the refractive index measured below the gap by 3% on average."}, "notes": ["In a magnet one shift for all transitions is crude, and those within an ion's own shell, which colour many such crystals, are missing.", "The onsets share the error of HSE06's gap. We have no test on such salts of divalent manganese, and in our tests on ten ionic halides without moments, to which it gave 4 to 6 eV, HSE06 was 1.1 to 2.6 eV narrower than the measured band gap.", "The remaining notes are on the crystal's structure and ground state.", "In our tests on five chlorides and bromides, the gap in r²SCAN with a U was up to 1.5 eV too narrow. We have tested no fluoride, whose gap may be several eV too narrow.", "r²SCAN+U can choose the wrong magnetic order, or give one to a crystal that really has none."], "values": {"refractive_index_at_long_wavelengths": 1.44, "electronic_permittivity": 2.08, "refractive_index_at_589_nm": 1.45, "refractive_index_at_589_nm_by_polarisation": {"at 27° from a": 1.44, "along b": 1.44, "at 49° from c": 1.46}, "birefringence_at_long_wavelengths": 0.02, "birefringence_at_589_nm": 0.021, "abbe_number": 88, "onset_of_direct_absorption_at_1_per_μm_eV": 6.74, "onset_above_band_gap_eV": 1.18, "onset_of_direct_absorption_at_10_per_μm_eV": 7.29, "direct_absorption_at_589_nm_per_μm": 0, "efficiency_of_an_ideal_solar_cell_0.5_μm_thick_by_direct_absorption_percent": 0.0}, "measured": ["Measured on MgMnF4 (phase not stated): refractive index 1.452 (at 589 nm, greatest principal value).", "Measured on MgMnF4 (phase not stated): refractive index 1.42 (at 589 nm, middle principal value)."], "structure": {"cell": {"a": 5.688, "b": 4.787, "c": 5.672, "beta": 111.6}, "sites": [["Mg", "2a", 0, 0, 0], ["Mn", "2d", 0.5, 0, 0.5], ["F", "4e", 0.1367, 0.2054, 0.3331], ["F", "4e", 0.3374, 0.6767, 0.6328]], "relaxed_in": "r²SCAN+U (U = 1.7 eV on Mn)", "starting_structure": "a calculated one from the Alexandria database"}, "ground_state": {"method": "r²SCAN+U", "program": "dft", "energy_above_hull_meV_per_atom": 7, "magnetic_order": "antiferromagnetic"}, "notes_on_the_results": {"notes": ["Every transition is moved up by 1.14 eV, which makes the least direct gap 5.59 eV, as in HSE06. The band gap in HSE06 is 5.56 eV, and without phonons nothing is absorbed between the two.", "The transition across r²SCAN+U's least direct gap is forbidden or nearly so: its Kane energy 2|p|²/m is under 0.01 eV. The first transition at that point whose mean Kane energy is 1 eV or more lies 2.98 eV higher.", "Direct absorption that is under 1 per μm, but can still matter in a thick piece, begins at the least direct gap of 5.59 eV.", "Some polarisation reaches 1 per μm at 6.50 eV, and at 6.80 eV all of them do, a spread of 0.31 eV. The first polarisation lies at 51° from a and the last at 5° from a, 57° apart.", "Up to 13 eV, the mean ε₂, smoothed, has a peak of 1.7 at 11.7 eV."]}, "run_times": {"this_property": ["HSE06 single point with band energies (24 atoms, 24 k-points, bands at 5 k-points, spin-polarised): 61 s on 16 vCPUs (AMD EPYC).", "r²SCAN+U single point with independent-particle optics, 2 runs (24 atoms, 128 k-points, spin-polarised): 41 s (1 k-point for the optics, 60 empty bands) and 16 min (86 empty bands) on 16 vCPUs (AMD EPYC).", "Together these used 4.8 vCPU-hours."]}}